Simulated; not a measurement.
{"formula": "Re3B", "space_group": "Cmcm", "property": "the elastic constants, and the bulk, shear and Young's moduli", "method": {"name": "small strains, starting from the crystal as relaxed in vdW-DF2", "program": "VASP 6.6.1", "run_in": "vdW-DF2", "as_run": ["VASP strained the relaxed crystal, in vdW-DF2."], "in_general": "The cell is strained slightly along each independent direction, its atoms are relaxed, and the elastic constants are read from the stresses, in the ground state's own method and magnetic order. The moduli are Hill's means for a dense polycrystal at 0 K. They say how a perfect crystal gives at first, and nothing of when it yields or breaks. Our DFT code, VASP or ABINIT gives the forces and stresses, and our own scripts fit the constants to them. Outside our DFT code they also relax the atoms, and they correct VASP's stress for its cutoff.", "caveats": ["This is the usual orthorhombic Re₃B. A monoclinic form has been made under high pressure, of which we have no coordinates."]}, "notes": ["VASP strained the relaxed crystal, in vdW-DF2."], "caution": "Some of these results are doubtful; see the notes after them.", "structure": {"cell": {"a": 2.955, "b": 9.574, "c": 7.518}, "sites": [["Re", "4c", 0, 0.0781, 0.25], ["Re", "8f", 0, 0.3673, 0.0676], ["B", "4c", 0, 0.7553, 0.25]], "relaxed_in": "vdW-DF2", "starting_structure": "a measured one from the Crystallography Open Database"}, "values": {"bulk_modulus_in_GPa": null, "shear_modulus_in_GPa": null, "Young's_modulus_in_GPa": null}, "notes_on_the_results": {"notes": ["Stiffness: no reliable result. Two cells with opposite strains lie on average 1.20 meV per atom lower than they would if their stress were linear in the strain, so the stresses give no reliable elastic constants. That happens where a strain of that size tips the atoms towards another arrangement.", "A linear fit to the stresses all the same gives, in GPa, C₁₁ = 508, C₁₂ = 218, C₁₃ = 219, C₂₂ = 500, C₂₃ = 236, C₃₃ = 433, C₄₄ = −67.7, C₅₅ = 200, C₆₆ = 198 (atoms relaxed under strains of about 2%, x along a and y in the plane of a and b). By those the crystal would be mechanically unstable. These numbers may be far off, and don't count as results."]}, "run_times": {"this_calculation": ["The learned potential PET-OMat, finite-difference Hessian to precondition DFT's relaxation, 7 runs (8 atoms): 9 to 10 s each on 4 vCPUs, summing to 65 s.", "VASP, vdW-DF2 relaxation in a fixed cell for the elastic constants, 7 runs (8 atoms, 4,761 k-points): from 21 min (3 steps) to 5.1 h (4 steps) on 16 vCPUs, summing to 14 h.", "VASP, vdW-DF2 single point for the elastic constants (8 atoms, 4,761 k-points): 16 min on 16 vCPUs (AMD EPYC).", "Together these used 224 vCPU-hours."]}}